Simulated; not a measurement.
{"material": "Y₃Si₅ on ZnTe(110)", "family": "semiconductors under one contact", "design": {"semiconductor": "ZnTe", "face": "(110)", "contact": "Y3Si5"}, "name": "Y₃Si₅ on ZnTe(110)", "semiconductor": "ZnTe", "semiconductor_face": "(110)", "contact": "Y3Si5", "contact_structure": "AlB₂ type with ordered vacancies", "contact_space_group": "P-62m", "spin": "none, so any magnetic order is left out", "terminating_element": null, "segregated_element": null, "method": "Periodic cells of alternating semiconductor and contact, each with two interfaces and its own orientation of the contact, which takes the strain. The learned potential PET-MAD chose each cell's endings and arrangement. Our DFT code then relaxed all but the semiconductor's middle in r²SCAN (PAW, 480 eV). A barrier joins r²SCAN's Fermi level to the bulk's HSE06 band edges through the electrostatic potential in that middle, with spin–orbit coupling in the valence edge. It and the interface energy are means of the cell's two interfaces. The interface energy is against the bulk semiconductor and the strained contact, whose strain energy is the learned potential's, at the chemical potentials given, which are in the middle of any range that is left free, and against the pure element for any added atoms. That with no reservoir has each cell at the potentials that favour it least, of those that the two crystals allow. A relaxation has settled once its forces are under 0.12 eV/Å and the next step promises under 0.03 eV, or once they are under 0.35 eV/Å and two steps have gained under 0.03 eV.", "check_against_measurements": {"summary": "The calculated electron barriers were compared with 84 published values, for cleanly laid metals and a few silicides on 16 semiconductors, and their difference between two semiconductors under one contact was 0.42 eV off (root mean square), or 0.38 eV without two partly finished cases. Diamond, SiC, GaN and ZnO were then set aside, as their barriers had been 0.6 to 1.2 eV off in separate checks of changing the contact, and on the other eleven it was 0.30 eV off, against 0.58 eV for predicting none, with barriers that were 0.16 eV too low on average, and nearly 0.4 eV on ZnS, ZnTe and CdTe. The difference between two contacts on one III–V crystal was worse than predicting none, and so was that between two nitrides or other such compounds on Si or Ge. On Ge, counting a later comparison, six of the seven contacts that were calculated under 0.35 eV measure 0.49 to 0.60. The ordered alloys, InAs, GaSb, AlSb, AlP, BP, BAs, BeTe, CdSe, the polar faces of CdS, compound contacts on any of these but Si and Ge, hole barriers, interface energies and the effect of changing the face are unchecked.", "properties": {"electron barrier": {"bar": "missed, with an error in a change of 0.42 eV, against a bar of 0.40 and 1.50 for predicting no change, once two partly finished cases are counted", "least_change_taken_as_resolved": "0.45 eV"}}, "failed": {"a barrier's change between two contacts on one III–V crystal": "an error in a change of 0.22 eV, against a bar of 0.40 and 0.17 for predicting no change", "a barrier's change between two nitrides or other such compounds on Si or Ge": "an error in a change of 0.36 eV, against a bar of 0.40 and 0.26 for predicting no change"}}, "notes": ["every interface is clean and at 0 K; the search lets the outer 3 to 4 Å of each crystal mix, which for a reactive metal can take up most or all of the contact, as that may be only 11 Å thick", "the search is short and can miss the lowest arrangement, and the barriers have no image lowering or band bending", "the k-mesh is shifted to leave out the zone's centre, so states at a band's very edge aren't sampled; a negative barrier means that the Fermi level lies in the band, and its size is rough", "VASP supplied the band edges' small steps from the k-mesh to the true extrema, and the spin–orbit shift"], "caution": "Some of these results are doubtful; see the notes after them.", "electron_barrier_eV": 0.95, "hole_barrier_eV": 1.01, "hse06_band_gap_eV": 1.96, "interface_energy_J_per_m2": -0.44, "interface_energy_with_no_reservoir_J_per_m2": 0.3, "values_are": "means over the cells", "cells_without_a_result": 0, "barrier_standard_error_eV": 0.32, "barrier_standard_error_is": "from the difference between a cell's two interfaces", "chemical_potentials_against_the_elements_eV": {"Zn": -0.57, "Te": -0.57, "Y": -0.96, "Si": -0.58}, "cells": [{"contact_face": "(11-20)", "contact_strains_percent": [6.3, 3.9], "area_angstrom2": 105.8, "formula": "Si40Te50Y30Zn43", "electron_barrier_eV": 0.95, "hole_barrier_eV": 1.01, "interface_energy_J_per_m2": -0.44, "rough_electron_barriers_at_the_semiconductors_upper_and_lower_faces_from_the_field_in_its_middle_eV": [1.27, 0.63], "k_mesh": [4, 2, 1], "largest_force_eV_per_angstrom": 0.073, "relaxation_settled": true, "thickest_mixed_layer_angstrom": 0.0, "contact_atoms": 70, "contact_atoms_over_3.6_angstrom_from_the_semiconductors": 52, "structure_from_the_learned_potential": {"lattice_angstrom": [[8.647, 0.0, 0.0], [0.0, 12.229, 0.0], [0.014, 3.512, 40.651]], "species": ["Y", "Y", "Y", "Y", "Si", "Si", "Si", "Si", "Si", "Si", "Si", "Si", "Si", "Si", "Y", "Y", "Y", "Y", "Y", "Y", "Te", "Te", "Te", "Te", "Te", "Te", "Zn", "Zn", "Te", "Te", "Zn", "Zn", "Zn", "Zn", "Te", "Te", "Zn", "Zn", "Te", "Te", "Te", "Te", "Te", "Te", "Zn", "Zn", "Zn", "Zn", "Te", "Te", "Te", "Te", "Zn", "Zn", "Zn", "Zn", "Te", "Te", "Te", "Te", "Zn", "Zn", "Zn", "Zn", "Te", "Te", "Te", "Te", "Zn", "Zn", "Zn", "Zn", "Te", "Te", "Te", "Te", "Zn", "Zn", "Zn", "Zn", "Te", "Te", "Te", "Te", "Zn", "Zn", "Zn", "Zn", "Zn", "Zn", "Te", "Te", "Te", "Te", "Zn", "Zn", "Te", "Zn", "Zn", "Te", "Zn", "Zn", "Te", "Te", "Zn", "Te", "Te", "Zn", "Te", "Te", "Zn", "Te", "Te", "Y", "Y", "Y", "Y", "Y", "Y", "Si", "Si", "Si", "Si", "Si", "Si", "Si", "Si", "Si", "Si", "Y", "Y", "Y", "Y", "Y", "Y", "Si", "Si", "Si", "Si", "Si", "Si", "Si", "Si", "Si", "Si", "Y", "Y", "Y", "Y", "Y", "Y", "Si", "Si", "Si", "Si", "Si", "Si", "Si", "Si", "Si", "Si", "Y", "Y"], "cartesian_positions_angstrom": [[4.316, 0.409, -16.193], [-0.008, 0.409, -16.193], [4.319, 4.724, -16.194], [-0.01, 4.724, -16.194], [2.154, 2.615, -15.559], [6.478, 2.615, -15.558], [2.157, 6.769, -14.992], [6.481, 6.769, -14.993], [2.16, 10.519, -14.901], [6.484, 10.52, -14.902], [2.155, 0.612, -14.198], [6.479, 0.614, -14.197], [2.157, 4.535, -13.962], [6.481, 4.535, -13.96], [4.316, 2.616, -13.201], [8.641, 2.616, -13.201], [8.642, 6.431, -12.928], [4.318, 6.431, -12.928], [4.312, 10.942, -12.762], [8.636, 10.942, -12.762], [2.157, 8.478, -11.938], [6.48, 8.478, -11.939], [6.485, 1.016, -11.49], [2.162, 1.016, -11.489], [0.002, 4.684, -10.138], [4.326, 4.684, -10.139], [6.491, 3.184, -9.704], [2.167, 3.183, -9.704], [4.324, 10.693, -9.571], [0.0, 10.692, -9.571], [2.162, 9.231, -9.427], [6.486, 9.23, -9.427], [0.0, 6.009, -7.635], [4.324, 6.009, -7.635], [6.485, 1.622, -7.579], [2.161, 1.622, -7.578], [4.323, 0.08, -7.518], [8.647, 0.08, -7.518], [6.486, 7.504, -7.515], [2.162, 7.504, -7.515], [0.0, 10.701, -5.405], [0.0, 4.586, -5.405], [4.324, 10.701, -5.405], [4.324, 4.586, -5.405], [2.162, 3.057, -5.405], [2.162, 9.172, -5.405], [6.486, 3.057, -5.405], [6.486, 9.172, -5.405], [2.162, 1.529, -3.243], [2.162, 7.643, -3.243], [6.486, 1.529, -3.243], [6.486, 7.643, -3.243], [4.324, 6.115, -3.243], [4.324, 0.0, -3.243], [0.0, 6.115, -3.243], [0.0, 0.0, -3.243], [4.324, 4.586, -1.081], [4.324, 10.701, -1.081], [0.0, 4.586, -1.081], [0.0, 10.701, -1.081], [6.486, 9.172, -1.081], [6.486, 3.057, -1.081], [2.162, 9.172, -1.081], [2.162, 3.057, -1.081], [6.486, 7.643, 1.081], [6.486, 1.529, 1.081], [2.162, 7.643, 1.081], [2.162, 1.529, 1.081], [0.0, 0.0, 1.081], [0.0, 6.115, 1.081], [4.324, 0.0, 1.081], [4.324, 6.115, 1.081], [0.0, 10.701, 3.243], [0.0, 4.586, 3.243], [4.324, 10.701, 3.243], [4.324, 4.586, 3.243], [2.162, 3.057, 3.243], [2.162, 9.172, 3.243], [6.486, 3.057, 3.243], [6.486, 9.172, 3.243], [2.162, 1.529, 5.405], [2.162, 7.643, 5.405], [6.486, 1.529, 5.405], [6.486, 7.643, 5.405], [4.324, 6.115, 5.405], [4.324, 0.0, 5.405], [0.0, 6.115, 5.405], [0.0, 0.0, 5.405], [6.486, 3.174, 7.43], [2.163, 3.124, 7.493], [0.008, 4.621, 7.563], [4.314, 4.622, 7.563], [8.651, 10.668, 7.608], [4.323, 10.669, 7.608], [2.164, 9.09, 7.646], [6.487, 9.086, 7.66], [6.492, 1.553, 9.476], [4.314, 6.298, 9.601], [0.013, 6.302, 9.594], [2.167, 1.638, 9.648], [4.273, 0.087, 9.654], [0.062, 0.087, 9.654], [2.163, 7.716, 9.893], [6.486, 7.694, 9.902], [6.492, 3.24, 11.39], [0.053, 4.351, 12.094], [4.282, 4.355, 12.087], [2.168, 2.652, 12.156], [4.525, 11.893, 12.303], [8.457, 11.891, 12.302], [2.167, 0.358, 13.213], [2.164, 8.064, 13.635], [6.488, 8.068, 13.651], [-0.003, 6.029, 14.652], [4.337, 6.029, 14.65], [0.055, 2.04, 14.582], [4.275, 2.041, 14.584], [8.645, 10.107, 14.675], [4.333, 10.105, 14.676], [6.491, 3.986, 15.602], [6.49, -0.003, 15.554], [2.168, 4.073, 15.634], [2.168, -0.064, 15.631], [2.171, 6.302, 16.698], [6.494, 6.169, 16.725], [6.494, 10.152, 16.869], [2.17, 10.016, 16.812], [2.169, 2.012, 16.891], [6.492, 1.971, 16.924], [8.654, -0.054, 17.818], [4.328, -0.056, 17.819], [8.65, 8.129, 17.966], [4.334, 8.129, 17.966], [8.652, 4.062, 17.871], [4.33, 4.061, 17.872], [2.166, 6.014, 19.048], [6.49, 6.004, 19.079], [2.169, 10.539, 19.181], [6.493, 10.656, 19.246], [2.171, 1.432, 19.257], [6.495, 1.399, 19.296], [2.17, 8.207, 20.046], [6.494, 8.251, 20.021], [2.173, 3.828, 20.026], [6.497, 3.806, 20.025], [8.654, 6.053, 21.176], [4.327, 6.053, 21.176], [8.658, 2.036, 21.224], [4.326, 2.036, 21.224], [8.657, 10.068, 21.195], [4.326, 10.068, 21.195], [2.171, -0.051, 21.923], [6.495, -0.049, 21.928], [2.169, 4.206, 22.374], [6.493, 4.203, 22.372], [2.172, 7.854, 22.404], [6.495, 7.868, 22.383], [2.169, 1.941, 23.365], [6.493, 1.945, 23.366], [2.167, 10.143, 23.292], [6.491, 10.142, 23.291], [8.653, -0.066, 24.345], [4.329, -0.066, 24.345]]}, "structure_relaxed_in_r2scan": {"lattice_angstrom": [[8.647, 0.0, 0.0], [0.0, 12.229, 0.0], [0.012, 3.487, 40.639]], "species": ["Y", "Y", "Y", "Y", "Si", "Si", "Si", "Si", "Si", "Si", "Si", "Si", "Si", "Si", "Y", "Y", "Y", "Y", "Y", "Y", "Te", "Te", "Te", "Te", "Te", "Te", "Zn", "Zn", "Te", "Te", "Zn", "Zn", "Zn", "Zn", "Te", "Te", "Zn", "Zn", "Te", "Te", "Te", "Te", "Te", "Te", "Zn", "Zn", "Zn", "Zn", "Te", "Te", "Te", "Te", "Zn", "Zn", "Zn", "Zn", "Te", "Te", "Te", "Te", "Zn", "Zn", "Zn", "Zn", "Te", "Te", "Te", "Te", "Zn", "Zn", "Zn", "Zn", "Te", "Te", "Te", "Te", "Zn", "Zn", "Zn", "Zn", "Te", "Te", "Te", "Te", "Zn", "Zn", "Zn", "Zn", "Zn", "Zn", "Te", "Te", "Te", "Te", "Zn", "Zn", "Te", "Zn", "Zn", "Te", "Zn", "Zn", "Te", "Te", "Zn", "Te", "Te", "Zn", "Te", "Te", "Zn", "Te", "Te", "Y", "Y", "Y", "Y", "Y", "Y", "Si", "Si", "Si", "Si", "Si", "Si", "Si", "Si", "Si", "Si", "Y", "Y", "Y", "Y", "Y", "Y", "Si", "Si", "Si", "Si", "Si", "Si", "Si", "Si", "Si", "Si", "Y", "Y", "Y", "Y", "Y", "Y", "Si", "Si", "Si", "Si", "Si", "Si", "Si", "Si", "Si", "Si", "Y", "Y"], "cartesian_positions_angstrom": [[4.317, 0.426, -16.199], [-0.009, 0.426, -16.199], [4.317, 4.759, -16.239], [-0.008, 4.759, -16.239], [2.155, 2.645, -15.572], [6.478, 2.644, -15.571], [2.154, 6.753, -15.016], [6.478, 6.751, -15.015], [2.154, 10.622, -14.884], [6.478, 10.627, -14.888], [2.154, 0.695, -14.227], [6.478, 0.697, -14.225], [2.155, 4.544, -13.989], [6.478, 4.544, -13.987], [4.318, 2.614, -13.276], [8.639, 2.614, -13.276], [8.64, 6.443, -12.962], [4.318, 6.444, -12.962], [4.317, 10.93, -12.761], [8.64, 10.93, -12.761], [2.156, 8.504, -11.964], [6.479, 8.506, -11.965], [6.479, 0.978, -11.534], [2.156, 0.975, -11.539], [-0.004, 4.654, -10.118], [4.32, 4.655, -10.118], [6.482, 3.169, -9.71], [2.158, 3.17, -9.71], [4.319, 10.693, -9.544], [-0.004, 10.693, -9.544], [2.157, 9.235, -9.435], [6.481, 9.235, -9.436], [-0.002, 6.008, -7.643], [4.322, 6.008, -7.643], [6.483, 1.615, -7.578], [2.159, 1.615, -7.579], [4.321, 0.081, -7.523], [8.645, 0.081, -7.523], [6.483, 7.501, -7.52], [2.16, 7.501, -7.52], [0.0, 10.701, -5.405], [0.0, 4.586, -5.405], [4.324, 10.701, -5.405], [4.324, 4.586, -5.405], [2.162, 3.057, -5.405], [2.162, 9.172, -5.405], [6.486, 3.057, -5.405], [6.486, 9.172, -5.405], [2.162, 1.529, -3.243], [2.162, 7.643, -3.243], [6.486, 1.529, -3.243], [6.486, 7.643, -3.243], [4.324, 6.115, -3.243], [4.324, 0.0, -3.243], [0.0, 6.115, -3.243], [0.0, 0.0, -3.243], [4.324, 4.586, -1.081], [4.324, 10.701, -1.081], [0.0, 4.586, -1.081], [0.0, 10.701, -1.081], [6.486, 9.172, -1.081], [6.486, 3.057, -1.081], [2.162, 9.172, -1.081], [2.162, 3.057, -1.081], [6.486, 7.643, 1.081], [6.486, 1.529, 1.081], [2.162, 7.643, 1.081], [2.162, 1.529, 1.081], [0.0, 0.0, 1.081], [0.0, 6.115, 1.081], [4.324, 0.0, 1.081], [4.324, 6.115, 1.081], [0.0, 10.701, 3.243], [0.0, 4.586, 3.243], [4.324, 10.701, 3.243], [4.324, 4.586, 3.243], [2.162, 3.057, 3.243], [2.162, 9.172, 3.243], [6.486, 3.057, 3.243], [6.486, 9.172, 3.243], [2.162, 1.529, 5.405], [2.162, 7.643, 5.405], [6.486, 1.529, 5.405], [6.486, 7.643, 5.405], [4.324, 6.115, 5.405], [4.324, 0.0, 5.405], [0.0, 6.115, 5.405], [0.0, 0.0, 5.405], [6.487, 3.162, 7.454], [2.163, 3.11, 7.519], [0.01, 4.619, 7.55], [4.316, 4.618, 7.55], [8.651, 10.675, 7.594], [4.322, 10.675, 7.594], [2.162, 9.108, 7.644], [6.486, 9.108, 7.653], [6.488, 1.552, 9.486], [4.319, 6.45, 9.412], [0.006, 6.45, 9.412], [2.165, 1.64, 9.663], [4.267, 0.099, 9.652], [0.062, 0.099, 9.653], [2.163, 7.771, 9.903], [6.486, 7.759, 9.906], [6.488, 3.156, 11.482], [0.052, 4.246, 12.184], [4.277, 4.245, 12.185], [2.165, 2.576, 12.216], [4.541, 11.887, 12.299], [8.436, 11.888, 12.299], [2.166, 0.282, 13.206], [2.166, 8.052, 13.774], [6.49, 8.065, 13.786], [-0.002, 5.982, 14.703], [4.334, 5.982, 14.703], [0.044, 1.993, 14.661], [4.288, 1.992, 14.661], [8.668, 10.142, 14.703], [4.312, 10.142, 14.704], [6.49, 3.946, 15.669], [6.49, 0.012, 15.588], [2.166, 3.996, 15.677], [2.166, -0.056, 15.648], [2.167, 6.144, 16.806], [6.491, 6.104, 16.811], [6.49, 10.129, 16.911], [2.166, 10.087, 16.925], [2.167, 1.973, 16.964], [6.49, 1.949, 16.978], [8.644, -0.054, 17.829], [4.336, -0.055, 17.829], [8.645, 8.063, 17.936], [4.337, 8.064, 17.936], [8.646, 4.057, 17.956], [4.334, 4.056, 17.956], [2.165, 6.005, 19.148], [6.489, 6.002, 19.152], [2.166, 10.78, 19.269], [6.49, 10.757, 19.267], [2.166, 1.282, 19.33], [6.49, 1.307, 19.338], [2.167, 8.308, 19.936], [6.491, 8.306, 19.944], [2.167, 3.752, 20.003], [6.491, 3.753, 20.014], [8.65, 6.049, 21.177], [4.329, 6.05, 21.177], [8.655, 2.022, 21.238], [4.325, 2.022, 21.238], [8.652, 10.079, 21.175], [4.329, 10.079, 21.175], [2.167, -0.049, 21.941], [6.49, -0.05, 21.931], [2.166, 4.157, 22.34], [6.49, 4.158, 22.349], [2.166, 7.955, 22.301], [6.49, 7.95, 22.307], [2.166, 1.943, 23.366], [6.49, 1.938, 23.362], [2.167, 10.158, 23.271], [6.49, 10.158, 23.271], [8.652, -0.063, 24.353], [4.329, -0.063, 24.353]]}}], "notes_on_the_results": {"notes": ["in cell 1 the two interfaces together are rich in the semiconductor's anions, as the search could choose among a face's endings and add atoms; a real contact with fewer to draw on could have another barrier", "a negative interface energy may mean that the two crystals gain by reacting, or may come from where a free chemical potential was put in its range. The barrier is that of the arrangements found, and another search could give a different one", "the search could add or remove atoms at the chemical potentials given, as if from a reservoir, and the interface energy includes what that gained; had the two crystals been their only source, with pure elements left over, the same cells would give 0.30 J/m², or less if those elements reacted in turn", "the calculated gap is 0.2 to 0.4 eV narrower than the measured one"]}, "run_times": ["structure search with the learned potential PET-MAD (163 atoms): 555 s on 16 vCPUs (Intel Xeon).", "r²SCAN relaxation in our DFT code (163 atoms): 415 s on 16 vCPUs (AMD EPYC).", "r²SCAN single point in our DFT code (163 atoms): 229 s on 60 vCPUs (AMD EPYC)."]}